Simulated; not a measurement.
{"formula": "Ba3Si2B6O16", "space_group": "P-1", "property": "point defect", "of": {"defect": "P on Si's site"}, "method": {"name": "r²SCAN supercell at one k-point, searched from several starting structures in PBEsol, corrected for its size, and set against HSE06's band edges", "program": "VASP 6.6.1, with our DFT code for the band edges and the permittivity, and pydefect 0.10.1 for the correction"}, "notes": ["Charges from +1 to −3 were calculated, in a supercell of 108 atoms whose images lie 10.6 Å apart. There, at one mean-value k-point, away from Γ, VASP relaxed 20 defect structures with PBEsol, and then, with r²SCAN, the best at each charge that the defect held. A relaxation stops, often at its first step in the second functional, once it is predicted to gain under 4 meV more in the first or 8 meV in the second, and that gain is counted. One that runs out of steps may have up to 50 meV left. The size correction (after Kumagai and Oba) uses a static permittivity of 7.6 to 8.7 by axis.", "The remaining notes are on the crystal's structure and ground state.", "The gap in r²SCAN is typically 20 to 30% too narrow, by our tests."], "caution": "Some of these results are doubtful; see the notes after them.", "values": {"host_band_gap_eV": 7.37, "stable_charges": [1, -1], "further_charges_may_be_stable": true, "transition_levels": [{"charges": "+1/-1", "above_valence_band_eV": 5.07, "below_conduction_band_eV": 2.3}], "formation_energy_with_fermi_level_at_valence_band_top_eV": {"+1": -2.69, "0": 2.99, "-1": 7.46}, "formation_energy_with_fermi_level_in_mid_gap_eV": 1.0, "growth_for_these_energies": {"favours_the_defect": "most", "chemical_potentials_from_elements_at_0_K_eV": {"P": 0.0, "Si": -1.76}, "in_equilibrium_with": ["solid BaB₄O₇ from the Materials Project", "solid BaSi₂B₂O₈ from the Materials Project", "solid BaP₁₀ from the Materials Project", "solid Ba₃(PO₄)₂ from the Materials Project"]}}, "structure": {"cell": {"a": 5.032, "b": 7.572, "c": 8.547, "alpha": 77.17, "beta": 77.73, "gamma": 87.36}, "sites": [["Ba", "1a", 0, 0, 0], ["Ba", "2i", 0.1211, 0.5798, 0.7341], ["Si", "2i", 0.2589, 0.1738, 0.5595], ["B", "2i", 0.3167, 0.7597, 0.296], ["B", "2i", 0.469, 0.3047, 0.9755], ["B", "2i", 0.4787, 0.0916, 0.253], ["O", "2i", 0.0287, 0.7267, 0.3888], ["O", "2i", 0.2003, 0.3242, 0.9943], ["O", "2i", 0.2786, 0.972, 0.6724], ["O", "2i", 0.2847, 0.1783, 0.3665], ["O", "2i", 0.3551, 0.6391, 0.1784], ["O", "2i", 0.3655, 0.9451, 0.2048], ["O", "2i", 0.4041, 0.7715, 0.8954], ["O", "2i", 0.4987, 0.7057, 0.4147]], "relaxed_in": "r²SCAN", "starting_structure": "a measured one from the Crystallography Open Database"}, "ground_state": {"method": "r²SCAN", "program": "our DFT code", "energy_above_hull_meV_per_atom": 0, "magnetic_order": "none"}, "notes_on_the_results": {"notes": ["Aligned by the mean electrostatic potential, HSE06's valence-band top lies 0.88 eV below r²SCAN's, and its conduction-band bottom 0.29 eV above r²SCAN's, whose gap is 6.21 eV with the supercell's settings. Unless it is said below, a deep level stays put while those edges move, so its depth changes by that edge's shift.", "The level (+1/−1) takes more than one electron at once (negative U), and there the charge 0 lies 0.61 eV higher.", "At a charge of +1, it has 4 O at 1.54 Å, where Si had 4 O at 1.63 Å. At a charge of −1, it has 3 O at 1.63 to 1.67 Å, where Si had 4 O at 1.63 Å (of which 1 O is now 2.29 Å away), and lies 0.3 Å off the site, and one O atom has moved 1.1 Å off its site. At a charge of −3, it has 3 O at 1.63 to 1.65 Å, where Si had 4 O at 1.63 Å (of which 1 O is now 2.40 Å away), and lies 0.3 Å off the site, and 2 O atoms have moved 1.0 to 1.2 Å off their sites.", "The following capture's numbers are only for information, and aren't settled, since the energy of one of its two charges isn't. At a charge of −3 the defect can capture a hole from the valence-band top, which frees 6.56 eV. The atoms then move, by 5.0 amu^½ Å in mass-weighted distance, and give 1.80 eV to phonons, so the emission peaks at 4.76 eV. Of that relaxation, 0.23 eV is the correction for the cell's size, mostly for the ions' polarisation beyond it. The motion and its forces are only those within the cell. By the forces that set off that motion, the phonons' mean energy is 68 meV, and so the Huang–Rhys factor is 27. That makes the band 0.82 eV wide at half its height in the cold, and 0.88 eV at 300 K. The two states' parabolas cross 3.1 eV up, which is the classical barrier to capture without light. Any error in HSE06's gap passes into these energies. This capture is at the level (−2/−3), 6.56 eV above the valence-band top and 0.81 eV below the conduction-band bottom. That isn't among the levels above, since the state at a charge of −2 misses being stable by 0.23 eV where it comes nearest. In that state, with one unpaired electron and 86% of the atoms' spin on one Si, one Ba and three O, it has 3 O at 1.63 to 1.66 Å, where Si had 4 O at 1.63 Å (of which 1 O is now 2.34 Å away), and lies 0.3 Å off the site, and one O atom has moved 1.1 Å off its site.", "At a charge of −3, but for the move of the conduction-band bottom to HSE06's, electrons are bound hardly more deeply than in the perfect crystal, if at all, and may lie on the host. So that charge isn't counted. Whether a charge more negative than −1 is stable isn't known, since that turns on an energy that this method can't give.", "These numbers aren't settled, and are only for information. With the Fermi level at the valence-band top, the formation energy came out at 14.47 eV at a charge of −2 and 21.04 eV at −3. Counted from the valence-band top, the runs put the level (−1/−3) at 6.79 eV.", "O₂ is taken as no richer than at 1000 K and 1 bar, and all else is at 0 K. With the Fermi level less than 2.69 eV above the valence-band top its energy is below zero, so it would form until it had pushed the Fermi level back.", "Only the nearest neighbours are listed, so longer bonds may be left out. HSE06 often makes so wide a gap too narrow, by a few tenths of an eV or, in the widest, by over 2 eV, so levels may lie further from one edge or both than is given, and one just inside the true gap may be missed. The edges' error also passes into the formation energies of charged states, and of those with a shallow or localised carrier."], "on_the_method": {"known_error": "Twenty donors' levels were 0.15 eV from measured ones on average, but the seven deeper than 0.1 eV were 0.4 off and the worst 1.4; formation energies were 0.5 eV off for Schottky and Frenkel pairs, nearly all in halides, and a like calculation of neutral oxygen vacancies was 0.8 eV off."}}, "run_times": {"this_property": ["Our DFT code, r²SCAN single point (27 atoms, 36 k-points): 5 s on 16 vCPUs (AMD EPYC).", "Our DFT code, HSE06 single point with band energies (27 atoms, 24 k-points, bands at 3 k-points): 3.8 min on 16 vCPUs (Intel Xeon).", "Our DFT code, r²SCAN single point with band energies (27 atoms, 72 k-points, bands at 4 k-points): 12 s on 16 vCPUs (Intel Xeon).", "Our DFT code, r²SCAN DFPT Γ-point phonons, permittivity and Born charges with their ground state (27 atoms, 36 k-points, further k-points of its own for the field's response): 5 s on one H100 GPU.", "pydefect, finite-size charge corrections, 24 runs: 2 to 3 s each on 4 vCPUs, summing to 53 s.", "Its runs, timed or not, include those on the perfect crystal, and any on an element, but not those behind its hull of competing phases."]}}